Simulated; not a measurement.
{"material": "amorphous Hf₅₄Si₂₅Al₂₁ oxynitride with 30% N", "nominal_atomic_percent": {"Al": 7.93, "Hf": 20.39, "N": 18.67, "O": 43.56, "Si": 9.44}, "how_its_cells_were_made": "The learned potential PET-MAD-S 1.6 cooled 6 melts of about 99 atoms (starting temperature 4000 to 4500 K) at 89 to 98 K/ps, with its pressure corrected to DFT's, to 45% of their starting temperature, and then to 300 K in a few ps. VASP, in r²SCAN+rVV10 without spin, then relaxed each glass's atoms and volume at 0 K. Springs kept the hot anions from pairing. So fast a quench leaves more disorder than a real glass has, and the composition may really crystallise or unmix.", "cell": "Number 5 of 6. One cell's values scatter about the glass's.", "atoms_in_the_cell": {"Al": 7, "Hf": 21, "N": 19, "O": 44, "Si": 10}, "structure": {"method": "A learned potential's quench, last relaxed in r²SCAN+rVV10 by our DFT code.", "cubic_cell_side_angstrom": 10.582, "positions_angstrom": {"Al": [[5.25, 4.44, 3.73], [8.76, 0.64, 10.55], [7.54, 3.82, 1.58], [10.47, 4.89, 4.89], [2.9, 8.31, 2.29], [3.4, 7.0, 10.44], [1.98, 3.02, 5.83]], "Hf": [[2.88, 8.4, 5.28], [5.88, 10.1, 2.06], [7.75, 3.11, 8.86], [5.2, 0.38, 5.02], [6.16, 6.82, 1.73], [4.67, 7.85, 8.06], [4.38, 2.6, 1.67], [9.13, 0.97, 3.02], [7.47, 5.34, 6.66], [10.51, 5.62, 9.2], [0.43, 1.24, 8.47], [0.17, 2.55, 0.96], [1.85, 0.95, 3.32], [0.17, 9.12, 0.38], [3.07, 0.2, 10.41], [8.04, 9.99, 7.97], [7.51, 8.97, 4.9], [2.19, 5.31, 2.77], [0.41, 8.4, 7.77], [2.44, 5.74, 7.22], [5.15, 4.84, 9.49]], "N": [[5.99, 3.74, 7.95], [1.5, 4.42, 8.8], [9.86, 10.08, 9.22], [1.87, 1.67, 7.08], [3.65, 3.99, 2.97], [5.44, 6.2, 3.5], [4.19, 0.66, 8.62], [6.25, 6.55, 8.22], [7.28, 1.03, 9.24], [3.96, 3.41, 10.35], [9.24, 9.3, 3.7], [1.61, 1.9, 10.01], [5.12, 0.52, 0.43], [9.7, 7.69, 1.57], [7.95, 10.17, 1.34], [8.52, 5.31, 8.62], [4.18, 6.92, 6.09], [10.38, 0.44, 1.24], [3.64, 6.13, 8.83]], "O": [[6.16, 3.42, 2.55], [0.31, 2.34, 2.94], [0.41, 6.41, 7.33], [9.39, 1.2, 7.08], [10.56, 5.42, 3.09], [2.38, 7.92, 7.3], [9.25, 9.29, 6.24], [6.96, 0.07, 3.84], [1.67, 4.9, 5.11], [4.79, 0.91, 3.12], [8.57, 7.98, 8.33], [3.49, 3.94, 6.63], [0.2, 0.44, 4.55], [8.53, 2.06, 4.59], [2.62, 9.63, 3.56], [9.53, 2.28, 9.76], [2.4, 6.79, 1.28], [6.16, 9.39, 8.78], [0.59, 7.56, 9.61], [8.01, 5.47, 2.16], [5.86, 4.37, 5.44], [7.17, 8.25, 2.81], [9.01, 5.57, 5.46], [6.76, 10.17, 6.32], [1.79, 10.14, 8.4], [8.62, 2.46, 1.62], [2.63, 7.14, 3.68], [6.89, 3.97, 10.53], [5.16, 1.97, 6.05], [0.03, 3.23, 5.69], [3.75, 8.59, 9.78], [7.39, 7.12, 0.07], [0.86, 8.61, 5.55], [5.2, 8.76, 4.57], [2.78, 1.36, 1.59], [2.04, 9.35, 0.99], [4.7, 8.45, 1.84], [1.68, 4.01, 0.99], [4.82, 6.09, 0.54], [9.98, 5.09, 0.56], [6.88, 7.15, 5.58], [8.27, 3.38, 6.85], [2.7, 2.02, 4.59], [3.6, 10.16, 6.21]], "Si": [[10.29, 9.55, 4.96], [5.68, 0.32, 9.38], [8.59, 8.81, 2.19], [5.36, 7.08, 4.9], [2.3, 3.5, 10.04], [9.57, 5.99, 1.85], [7.67, 6.8, 9.09], [9.22, 2.4, 5.98], [5.06, 3.47, 6.59], [2.97, 0.48, 7.48]]}}, "density": {"method": "The volume that VASP's r²SCAN+rVV10 gave after the learned potential's quench.", "known_error": "It was 4% from the measured density (root mean square) in 45 oxide glasses and dense films.", "g_per_cm3": 7.27}, "thermal_conductivity": {"method": "Calculated by the harmonic theory of Allen and Feldman, in r²SCAN+rVV10 without spin, by our plane-wave PAW DFT code. That relaxed the cell's atoms again at its volume, to 0.003 eV/Å, and found its force constants by perturbation theory, at 500 eV and Γ. They were interpolated to 4×4×4 wavevectors, with the long-ranged forces of the Born charges. A mode's diffusivity sums its couplings to the others by the heat flux, and we gave that sum's delta function a Gaussian's standard deviation of 1.3 meV, which is four spacings of the lower half of the modes. The modes have Bose–Einstein statistics, and the structure is frozen at every temperature. Anharmonicity, the long free paths of sound waves, any electrons' heat and a film's interfaces are left out.", "known_error": "It usually reads low, and it failed its check on films. For about 55 bulk oxide glasses at room temperature, it gave a median 0.8 of the measured value, and 0.65 to 1.1 for eight in ten. About a quarter of those were measured as diffusivities, which we multiplied by our own heat capacities. For 19 oxide and nitride films the median was 0.8 too, but that range was 0.5 to 1.6, and it predicted the changes between one laboratory's films no better than assuming none. In–Zn and In–Ga–Zn oxides read 0.45 to 0.75, and no oxide of Hf or Zr could be checked. Other temperatures are nearly unchecked, and the cold values can be much lower still, as Si₃N₄'s was at 100 K.", "at_300_k_w_per_m_k": 0.744, "along_x_y_and_z_at_300_k_w_per_m_k": [0.734, 0.736, 0.762], "by_temperature_w_per_m_k": {"100 K": 0.333, "150 K": 0.477, "200 K": 0.592, "250 K": 0.679, "300 K": 0.744, "400 K": 0.829, "500 K": 0.879, "600 K": 0.91}}, "dielectric_response": {"method": "Perturbation theory in r²SCAN+rVV10 by our DFT code, on a shifted 2×2×2 mesh, with the ions' part from the harmonic modes at Γ. One soft mode can dominate that part in a cell.", "known_error": "These weren't themselves checked against measurements. In 356 oxide cells both constants were a median 2% above those of a method in VASP, whose static constant erred by about 25% against measured oxides. That one was 1.6 to 1.8 times too high for five of nine films with much La or Zr, and only 0.4 to 0.6 of the four highest measured constants, those of Nb₂O₅, SrTa₂O₆, LaLuO₃ and a bismuth borate.", "electronic_dielectric_constant": 4.45, "static_dielectric_constant": 15.8, "mean_born_charges_e": {"Al": 2.99, "Hf": 4.74, "N": -2.79, "O": -2.32, "Si": 3.46}}, "run_times": ["r²SCAN+rVV10 relaxation, perturbation theory with a field and Allen–Feldman sums in our DFT code (101 atoms): 688 s on 16 vCPUs (AMD EPYC)."]}